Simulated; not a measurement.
{"material": "amorphous As₄₀Te₄₂Se₁₈", "nominal_atomic_percent": {"As": 40.0, "Se": 18.0, "Te": 42.0}, "how_its_cells_were_made": "A learned potential (a NEP) cooled 6 melts of about 100 atoms (starting temperature 1200 K) at 0.7 K/ps, under 0.3 GPa, and another, PET-MAD, annealed them. VASP, in r²SCAN+rVV10 without spin, then relaxed each glass's atoms and volume at 0 K. The melts were cooled under a load, which was chosen to bring six trial glasses near their measured densities. So fast a quench leaves more disorder than a real glass has, and the composition may really crystallise or unmix.", "cell": "Number 2 of 6. One cell's values scatter about the glass's.", "atoms_in_the_cell": {"As": 40, "Se": 18, "Te": 42}, "structure": {"method": "A learned potential's quench, last relaxed in r²SCAN+rVV10 by our DFT code.", "cubic_cell_side_angstrom": 14.768, "positions_angstrom": {"As": [[13.5, 5.25, 3.04], [5.17, 8.26, 12.81], [3.67, 8.08, 1.83], [11.04, 4.76, 6.62], [6.79, 8.76, 14.64], [7.27, 2.1, 14.21], [10.33, 3.6, 3.74], [6.52, 8.17, 7.18], [13.75, 5.39, 9.32], [8.44, 3.15, 11.04], [14.53, 12.53, 9.08], [0.68, 3.99, 12.11], [0.06, 3.4, 2.12], [14.53, 5.86, 14.72], [5.43, 12.32, 13.74], [8.19, 8.84, 3.72], [8.01, 4.39, 4.31], [1.07, 2.47, 8.85], [1.42, 11.83, 7.35], [4.3, 1.9, 1.05], [8.92, 10.67, 5.24], [3.44, 9.13, 8.69], [8.88, 5.95, 6.03], [1.34, 9.33, 7.32], [14.03, 4.76, 5.41], [7.16, 0.11, 3.71], [10.05, 7.22, 4.23], [1.9, 5.74, 13.42], [10.84, 12.94, 3.04], [12.5, 1.93, 7.73], [8.89, 7.28, 12.57], [14.48, 13.36, 13.01], [13.4, 3.0, 0.12], [12.2, 0.89, 0.7], [0.28, 6.97, 2.1], [2.46, 2.74, 10.88], [5.33, 2.97, 8.92], [12.08, 6.63, 7.93], [9.05, 14.33, 10.44], [13.14, 11.1, 0.95]], "Se": [[0.56, 2.13, 13.65], [6.21, 8.01, 4.79], [7.27, 4.13, 12.93], [5.78, 7.02, 1.19], [4.41, 7.09, 7.64], [7.2, 0.99, 11.02], [4.99, 1.38, 13.59], [7.3, 4.33, 9.26], [6.35, 3.1, 1.47], [6.85, 7.35, 11.28], [12.88, 10.84, 9.6], [3.78, 4.52, 9.94], [7.7, 12.36, 10.74], [11.06, 10.7, 4.12], [11.04, 12.29, 0.7], [13.63, 7.05, 6.13], [11.47, 0.98, 13.16], [10.47, 3.12, 8.31]], "Te": [[14.4, 7.8, 10.15], [2.25, 9.02, 14.55], [0.12, 12.44, 5.04], [10.22, 9.44, 11.84], [2.25, 2.18, 5.04], [2.07, 7.32, 11.29], [8.68, 11.45, 12.9], [5.13, 3.82, 6.43], [4.3, 12.01, 5.24], [5.87, 14.21, 5.93], [12.58, 7.33, 13.7], [12.34, 4.73, 11.48], [0.22, 9.9, 3.79], [2.6, 13.7, 3.65], [1.84, 11.53, 10.45], [10.28, 1.22, 4.65], [13.92, 10.76, 13.22], [7.58, 2.38, 5.93], [4.93, 10.64, 11.75], [12.04, 8.7, 1.27], [2.97, 13.25, 14.15], [9.0, 14.17, 7.78], [14.41, 1.65, 4.05], [9.1, 6.29, 1.8], [3.19, 13.99, 10.47], [14.41, 14.19, 0.78], [8.26, 12.66, 2.59], [9.99, 5.97, 10.56], [11.71, 14.15, 7.63], [11.96, 13.35, 12.4], [13.75, 1.46, 10.01], [5.49, 10.6, 7.79], [5.57, 10.74, 1.05], [2.6, 5.69, 2.09], [5.04, 14.28, 2.08], [1.82, 4.84, 5.93], [2.54, 0.43, 8.01], [2.52, 9.01, 4.99], [9.9, 9.15, 7.22], [12.23, 10.66, 7.06], [10.0, 3.75, 1.1], [2.03, 11.4, 1.26]]}}, "density": {"method": "The volume that VASP's r²SCAN+rVV10 gave after the learned potential's quench.", "known_error": "It was about 4% under the measured density in 32 chalcogenide glasses and films.", "g_per_cm3": 5.04}, "thermal_conductivity": {"method": "Calculated by the harmonic theory of Allen and Feldman, in r²SCAN+rVV10 without spin, by our plane-wave PAW DFT code. That relaxed the cell's atoms again at its volume, to 0.003 eV/Å, and found its force constants by perturbation theory, at 300 eV and Γ. They were interpolated to 4×4×4 wavevectors. The long-ranged forces of the Born charges are left out in this cell, and the levels there are smeared by 0.05 eV. A mode's diffusivity sums its couplings to the others by the heat flux, and we gave that sum's delta function a Gaussian's standard deviation of 0.32 meV, which is four spacings of the lower half of the modes. The modes have Bose–Einstein statistics, and the structure is frozen at every temperature. Anharmonicity, the long free paths of sound waves, any electrons' heat and a film's interfaces are left out.", "known_error": "It usually reads low, and it failed its check on changes. For about 35 chalcogenide glasses and films at room temperature, it gave a median of about 0.75 of the measured value, and 0.6 to 1.15 for eight in ten. Most bulk selenides read about 0.7, as did Ge₂Sb₂Te₅, the best-measured film, while one laboratory's films and two Te-rich glasses mostly read high. It followed the changes among bulk Ge–Ga–Se glasses, but among like tellurides it did worse than assuming none. Other temperatures are unchecked, and many such glasses soften or crystallise below 600 K.", "at_300_k_w_per_m_k": 0.124, "along_x_y_and_z_at_300_k_w_per_m_k": [0.12, 0.125, 0.126], "by_temperature_w_per_m_k": {"100 K": 0.116, "150 K": 0.121, "200 K": 0.122, "250 K": 0.123, "300 K": 0.124, "400 K": 0.124, "500 K": 0.124, "600 K": 0.125}, "notes_on_the_results": {"cautions": ["Its response to a field was very uneven, or off by over 10% by the program's estimate, so it was run again without the field."]}}, "run_times": ["r²SCAN+rVV10 relaxation, perturbation theory with a field and Allen–Feldman sums in our DFT code (100 atoms): 2,902 s on 16 vCPUs (AMD EPYC).", "r²SCAN+rVV10 relaxation, perturbation theory and Allen–Feldman sums in our DFT code (100 atoms): 2,820 s on 16 vCPUs (AMD EPYC)."]}